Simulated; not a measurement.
{"formula": "Ba3Al5", "space_group": "P6_3/mmc", "property": "surface energy and work function", "of": {"face": "(1 0 -1 1)", "terminations": ["Al, with Ba at 0.11 Å beneath it as cut", "Ba, with Al at 0.37 Å beneath it as cut"]}, "method": {"name": "r²SCAN on a slab", "program": "dft", "known_error": "In our r²SCAN tests, work functions were 0.2 eV too low on average and up to 0.7 (37 faces of 16 crystals), and five elements' mean surface energies within 21% of measurement; compounds' are untested."}, "notes": ["The surface stress is rough: in our test on one face of a metal, it went from 0.8 to 1.9 N/m with the mesh and the thickness.", "The slab's two sides differ, so its energy and stress are their means, and any pair of numbers is in the order of the terminations.", "The slab is bare and stoichiometric. A learned potential (PET-OMat) chose its cut and starting positions, from which r²SCAN relaxed it, with its middle held. A reconstruction may have been missed, and no other thickness was tried."], "structure": {"cell": {"a": 6.041, "c": 14.856}, "sites": [["Ba", "2a", 0, 0, 0], ["Ba", "4f", "1/3", "2/3", 0.126], ["Al", "4f", "1/3", "2/3", 0.616], ["Al", "6h", 0.8439, 0.6878, 0.25]], "relaxed_in": "r²SCAN", "starting_structure": "a calculated one from the Materials Project", "slab": {"atoms": 48, "thickness_A": 14.8, "surface_cell": {"a": 6.04, "b": 16.04, "gamma": 79.1}}}, "values": {"mean_surface_energy_J_per_m2": 0.63, "work_function_eV": [1.99, 2.62], "mean_tensile_surface_stress_averaged_over_directions_N_per_m": 0.1, "outer_atoms_move_out_from_slab_middle_A": [{"Al": -0.88}, {"Ba": 0.09}]}, "ground_state": {"method": "r²SCAN", "program": "dft", "energy_above_hull_meV_per_atom": 4, "magnetic_order": "none"}, "notes_on_the_results": {"notes": ["Relaxing forms new Al–Al bonds of 2.93 Å in place of severed ones.", "The cut breaks 25.2 Ba–Al (3.49 to 4.06 Å), 7.4 Ba–Ba (3.68 to 3.96 Å) and 6.3 Al–Al (2.72 to 3.21 Å) bonds per nm², for the two new faces together.", "Another cut of this face gives 0.68 J/m², as the mean of its two sides.", "Another cut of this face gives 0.73 J/m²."]}, "run_times": {"this_property": ["The learned potential PET-OMat, first guess at the structure, which DFT may not use (16 atoms): 11 s on 4 vCPUs (AMD EPYC).", "The learned potential PET-OMat, screening and relaxations of candidate slabs, 3 runs (at most 112 atoms): from 80 s (1 face) to 4.4 min (14 faces) on 16 vCPUs, summing to 8.3 min.", "r²SCAN relaxation in a fixed cell (16 atoms, 36 k-points, cell with vacuum, 4 steps): 19 s on 4 vCPUs (AMD EPYC 9R45).", "r²SCAN relaxation in a fixed cell (32 atoms, 24 k-points, cell with vacuum, 5 steps): 21 s on 16 vCPUs (AMD EPYC).", "r²SCAN single point, 2 runs (16 atoms): 33 s (405 k-points) and 38 s (81 k-points, cell with vacuum) on 4 vCPUs (Intel Xeon).", "r²SCAN single point, 2 runs (32 atoms): 32 s (54 k-points, cell with vacuum) and 39 s (270 k-points) on 16 vCPUs (AMD EPYC).", "r²SCAN relaxation in a fixed cell, 5 runs (cell with vacuum): from 29 s (32 atoms, 18 k-points, 5 steps) to 2.5 min (96 atoms, 12 k-points, 5 steps) on 16 vCPUs (AMD EPYC), summing to 7.0 min.", "r²SCAN single point, 8 runs: from 21 s (16 atoms, 468 k-points) to 1.8 min (96 atoms, 18 k-points, cell with vacuum) on 16 vCPUs (AMD EPYC), summing to 7.5 min.", "Together these used 6.6 vCPU-hours.", "These runs were for 7 cuts of its faces together."]}}